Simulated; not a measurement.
{"property": "core-level binding energies and their shifts (XPS)", "molecule": "ZnCl2", "molecule_name": "zinc dichloride", "structure_from": "One conformer of a single free molecule, which r²SCAN+rVV10 in our DFT code relaxed from the learned potential OrbMol's. Some such vapours are largely dimers, and some of these compounds may never have been made.", "series": ["Core levels of compounds of Zn, as free molecules, changing the ligands"], "definition": "A binding energy is the energy that takes one electron out of that atom's core shell, with the other electrons relaxed and the nuclei held, as in the main line of an X-ray photoelectron spectrum (XPS). It counts from the vacuum level. A shift is this line less the other, so that a positive one is a higher binding energy. Its initial-state part is the change in the depth of the shell's Kohn–Sham level without a hole, and its final-state part is the rest, which is negative where the hole is better screened. Satellites, multiplets and vibrations are left out.", "method": "Plane-wave PAW DFT in VASP 6.6.1, in r²SCAN, HSE06, RPBE and PBEsol, all on that one structure, with a cutoff of 450 eV, real-space projectors, Gaussian smearing of 0.05 eV and a cube 15 Å wide, with the Coulomb kernel cut off. The PAW files are Zn and Cl_GW. Each energy is the difference of two self-consistent total energies, with and without the hole (ΔSCF). The hole is spherical and has no spin, and the rest of the core is frozen. The runs have no spin. The electron leaves the molecule. With a hole the bands' fillings are held, with few or no empty bands, so VASP's warnings of too few bands and of their order are expected. The energy is minimised until a step gains under 3 meV, or for at most 40 steps (twice, if those still gain over 30), in PBEsol from the ground state's orbitals, and then in each other functional from the last one's. That aims at the state which grows out of the ground state, though where the hole pulls an empty level down, electrons can drift into it. Charges are Bader's, from critic2, and count the hole's own. They're only a rough guide to a shift, since a hole makes its atom's basin swell, and the border between two atoms of one element moves easily.", "scale": "The calculation gives only differences, so each functional is made to match one measured line of each element, which no shift depends on: Zn 2p3/2 at 1021.8 eV from the Fermi level in zinc (as given by the X-Ray Data Booklet), with HSE06 made to match r²SCAN on ZnMe2 gas instead; Cl 2p3/2 at 207.39 eV in HCl gas (as given by Beach, 1985). ", "known_errors": "Our lab check was on free molecules. r²SCAN missed 90 measured shifts between two gases or two atoms of one by 0.14 eV on average, or 7% of their mean size (HSE06 by 0.16 eV, RPBE by 0.21 eV and PBEsol by 0.17 eV), and by 0.8 at most, and had the right sign in 86 of the 86 of 0.2 eV or more. That met our own marks. It didn't cover all of this molecule's elements. The scale of Zn is set in a metallic crystal, and carries over to other materials less well. On such scales r²SCAN's binding energies of gases were off from measurements by -0.1 to +0.1 eV for Sn, -1.2 to -0.3 eV for Ti, -1.1 to -0.3 eV for Cr, +0.3 to +0.4 eV for Fe and +0.2 to +0.9 eV for Co (at most 0.3%), and no other element was tested. A distance between such a line and another element's has that error too, and shifts between like compounds should be surer. On the molecules by which we chose the PAW files, r²SCAN's shifts differed on average from those of all-electron PySCF, whose whole core relaxes, by 0.14 eV for Zn (6%; 3 molecules; 0.29 eV in the final-state part alone) and 0.09 eV for Cl (3%; 7 molecules; 0.03 eV in the final-state part alone). A line also depends on its structure: bonds 0.02 Å shorter moved one molecule's Hf 4f by 0.22 eV.", "second_code": "PySCF repeated the shifts on the same structures, also with a spherical hole that has no spin, but always in the line's own shell, and with the whole core relaxed. Its r²SCAN has all electrons, scalar relativity (X2C), and Dyall's triple-zeta basis, with its core functions on the hole's atom. That missed 84 of our check's measured shifts by 0.14 eV on average, or 7%, where VASP's r²SCAN missed them by 0.13.", "lines": [{"line": "Zn 2p3/2", "atom": "Zn1", "which_is": "Zn bonded to 2 Cl", "atoms_like_it_with_itself": 1, "bond_lengths_ang": {"Cl": [2.05, 2.05]}, "binding_energy_eV": {"r²SCAN": 1030.74, "HSE06": 1030.82, "RPBE": 1030.53, "PBEsol": 1030.64}, "shifts": [{"from": "free ZnMe2's Zn bonded to 2 C", "eV": {"r²SCAN": 2.05, "HSE06": 2.14, "RPBE": 1.97, "PBEsol": 1.99}, "initial-state_part_in_r²SCAN_eV": 1.72, "final-state_part_in_r²SCAN_eV": 0.33}], "that_shift_in_PySCF": {"eV": {"r²SCAN": 2.12}}, "in_r²SCAN": {"bader_charge_without_and_with_the_hole_e": [1.06, 1.63]}}, {"line": "Cl 2p3/2", "atom": "Cl2", "which_is": "Cl bonded to Zn", "atoms_like_it_with_itself": 2, "bond_lengths_ang": {"Zn": [2.05]}, "binding_energy_eV": {"r²SCAN": 206.07, "HSE06": 206.04, "RPBE": 206.02, "PBEsol": 206.15}, "shifts": [{"from": "free HCl's Cl bonded to H", "eV": {"r²SCAN": -1.32, "HSE06": -1.35, "RPBE": -1.37, "PBEsol": -1.24}, "initial-state_part_in_r²SCAN_eV": -0.23, "final-state_part_in_r²SCAN_eV": -1.09}], "that_shift_in_PySCF": {"eV": {"r²SCAN": -1.31}}, "in_r²SCAN": {"bader_charge_without_and_with_the_hole_e": [-0.53, 0.17]}}], "agreement_of_the_functionals": {"shifts_whose_sign_they_agree_on": 2, "shifts_whose_sign_they_disagree_on": 0, "their_mean_span": "0.15 eV, or 9% of the shifts' mean size"}, "structure": {"about": "In Å. The atoms with lines are numbered.", "atoms": ["Zn1 0.00 0.00 0.00", "Cl2 1.72 -0.45 -1.04", "Cl -1.72 0.45 1.04"]}, "run_times": ["a molecule's ground state and core hole in PySCF, in r²SCAN, 2 runs (3 atoms): 39 to 40 s each on 16 vCPUs (Intel Xeon)."]}